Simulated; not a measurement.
{"formula": "TbDyAg2S4", "space_group": "Cmm2", "property": "band gap", "method": {"name": "HSE06, without phonons or spin–orbit coupling", "program": "our DFT code", "known_error": "In our tests on 80 compounds of Cu or Ag, HSE06 missed the measured gap by 0.35 eV on average, and was usually too narrow."}, "notes": ["Real 4f levels can lie within the gap, and absorb light below it.", "The remaining notes are on the crystal's structure and ground state.", "Tb and Dy are calculated as trivalent, with their 4f electrons held in the core, so those moments and levels are left out. Their PAW files are pslibrary's, regenerated with an added f projector that was set by agreement with VASP."], "structure": {"cell": {"a": 9.249, "b": 9.251, "c": 4.099}, "sites": [["Ag", "4c", 0.25, 0.25, 0], ["Tb", "2a", 0, 0, 0.2294], ["Dy", "2b", 0, 0.5, 0.77], ["S", "4d", 0.2015, 0, 0.7327], ["S", "4e", 0, 0.3003, 0.2662]], "relaxed_in": "r²SCAN", "starting_structure": "a calculated one from the Open Quantum Materials Database"}, "values": {"band_gap_eV": 2.22, "gap_type": "direct", "valence_top_at": "Γ", "conduction_bottom_at": "Γ", "least_direct_gap_eV": 2.22}, "ground_state": {"method": "r²SCAN", "program": "our DFT code", "energy_above_hull_meV_per_atom": 0, "band_gap_eV": 1.63, "magnetic_order_without_4f_moments": "none"}, "run_times": {"this_property": ["Our DFT code, HSE06 single point with band energies (8 atoms, 54 k-points, bands at 5 k-points): 89 s on 16 vCPUs (Intel Xeon)."]}}